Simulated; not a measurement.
{"formula": "Co3Ge2", "space_group": "P-6m2", "property": "magnetocrystalline anisotropy and orbital moments", "method": {"name": "r²SCAN with spin–orbit coupling, in the projected form, by second variation, summed by tetrahedra, without the spins' canting", "program": "dft", "known_error": "On 20 ferromagnetic metals in our tests, given their measured structures and orders, it had the measured easy direction for 16 and the anisotropy constant within a factor of two for 10, but another order can reverse its sign. r²SCAN has no unique form for spins that can tilt. On 60 random magnets with small cells, in the DFT code but with smearing, older PAW data and coarser k-meshes, the spin–orbit part in its multicollinear form, which we trust less, differed from the projected form's by a median of 21%, and had the other sign for 6."}, "notes": ["The anisotropy is for 0 K, and includes the dipolar energy. We haven't tested the orbital moments against measurements.", "The remaining notes are on the crystal's structure and ground state.", "r²SCAN puts the magnetic metals Cr, Fe and Co too low in energy beside many of their compounds, so one that has been made can seem unstable, most of all where that element is among its competing phases.", "A non-collinear magnetic order, of which none was calculated, may be lower.", "r²SCAN can give a metal moments that are too large, or that the real one lacks, and can choose the wrong order."], "caution": "The crystal's structure or ground state is in some doubt; see the notes after the results.", "values": {"anisotropy_constant_MJ_per_m3": 0.46, "anisotropy_energy_meV_per_magnetic_atom": 0.092, "easy_axis": "c", "hard_axis": "a", "direction_is_clear_of_the_k_point_error": true, "orbital_moments_μB": {"spins along c": {"Co1": 0.017, "Co2": 0.08}, "spins along [120]": {"Co1": 0.007, "Co2": 0.072}}}, "structure": {"cell": {"a": 3.919, "c": 4.819}, "sites": [["Co", "1a", 0, 0, 0], ["Co", "2h", "1/3", "2/3", 0.2594], ["Ge", "1b", 0, 0, 0.5], ["Ge", "1e", "2/3", "1/3", 0]], "relaxed_in": "r²SCAN", "starting_structure": "a calculated one from the Alexandria database"}, "ground_state": {"method": "r²SCAN", "program": "dft", "energy_above_hull_meV_per_atom": 104, "magnetic_order": "antiferromagnetic"}, "notes_on_the_results": {"notes": ["In the calculated order, spins are parallel out to 2.50 Å, and opposed in 2/3 of the Co2–Co2 pairs at 3.92 Å and in 2/3 at 4.55 Å. An element's sites are numbered as they come in the structure. The real crystal's pattern can be another.", "Spin–orbit coupling is added to the collinear state by second variation. In r²SCAN the spin moments within atomic spheres are Co1 ±0.10, Co2 ±1.57 μB.", "The easiest direction is c. Spins along [120] cost 0.092 meV per magnetic atom more, and along a, the hardest, 0.228. The barrier between the first two is K = 0.46 MJ/m³, to within about 0.04 from the k-points and how they are summed. The order has less symmetry than the crystal, and this is for the domain whose spins are reversed by the shortest step along [110] and kept by that along a.", "In meV per magnetic atom, the energy along [120] less that along c is made of +0.045 from spin–orbit coupling in second variation with smearing, +0.009 from removing the smearing and +0.038 from the dipolar fields between the atoms (without a sample's shape). Half the change in each element's spin–orbit energy is Co +0.034, Ge +0.008. That splits what two elements cause together equally between them, and would add up to the first part if second order were exact.", "Orbital moments are means over a site's atoms, projected on orthogonalised (Löwdin) atomic orbitals, in second variation, and positive where parallel to the atom's spin.", "The dipolar part is summed over the spin density of the run without spin–orbit coupling. It leaves out each atom's field on itself, taking an atom to be all the points that lie nearest to it.", "In its projected form, r²SCAN sees the spin density only along the direction that is being tested, so a tilt of the spins away from that direction has no exchange field. Symmetry lets the spins cant when they lie along some of these directions. The projected form leaves out the energy of that canting, which can exceed the whole anisotropy, and reverse its sign.", "The finest k-mesh has 3,200 points. The directions' energies are summed on it by tetrahedra, which have no smearing but converge more slowly with the k-mesh. The density, the spin and orbital moments and the elements' shares have a Gaussian smearing of 0.1 eV. The PAW data and the cutoff, of 561 eV, are the defaults of the DFT code.", "The remaining notes are on the crystal's structure and ground state.", "Another structure of this formula, one from OQMD in space group R-3m, lies 45 meV per atom below the crystal.", "In its magnetic order, a distortion strains the crystal by up to 0.4%, which is averaged out in the structure that is given."]}, "run_times": {"this_property": ["r²SCAN single point (10 atoms, 400 k-points, spin-polarised): 40 s on 8 vCPUs (Intel Xeon).", "NumPy and SciPy, dipolar sum over the spin density: 5 s on 8 vCPUs (Intel Xeon).", "r²SCAN single point with force-theorem magnetic anisotropy, continued from the converged state (10 atoms, 400 k-points, 3,200-point k-mesh for the non-self-consistent bands, spin-polarised): 8.3 min on 8 vCPUs (Intel Xeon).", "Together these used 73 vCPU-minutes."]}}